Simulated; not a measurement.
{"formula": "CsLiIn2Br8", "space_group": "R32", "property": "effective masses", "method": {"name": "r²SCAN+rVV10 without spin–orbit coupling or phonons, as the bare bands' conductivity masses, averaged over each edge's carriers at 300 K", "program": "The DFT code and BoltzTraP2 26.3.1", "known_error": "In our tests against HSE06 with spin–orbit coupling, r²SCAN's mean masses were 8% off for the electrons of 12 semiconductors and 13% off for the holes of nine, which were mostly too light."}, "notes": ["A carrier's mass is the harmonic mean over directions.", "The distance to the next band is the least at one k-point, among the states within 0.1 eV of the edge.", "Spin–orbit coupling on its heavy atoms can change the masses markedly.", "Coordinates of k are in the reciprocal axes of the conventional cell.", "The remaining notes are on the crystal's structure and ground state.", "The gap of a halide in r²SCAN+rVV10 is typically 25 to 35% too narrow, by our tests."], "values": {"electron_mass_mₑ": 0.5, "electron_masses_by_direction_mₑ": {"in the ab plane": 0.45, "along c": 0.67}, "electron_density_of_states_mass_mₑ": 0.49, "effective_density_of_conduction_states_at_300_K_per_cm3": 8.6e+18, "conduction_bottom_at": "Γ", "distance_to_the_next_conduction_band_eV": 0.45, "hole_mass_mₑ": 2.7, "hole_masses_by_direction_mₑ": {"in the ab plane": 2.2, "along c": 4.9}, "hole_density_of_states_mass_mₑ": 3.1, "effective_density_of_valence_states_at_300_K_per_cm3": 1.4e+20, "valence_top_at": "near k = (0, 0, 0.75)", "distance_to_the_next_valence_band_eV": 0.0}, "structure": {"cell": {"a": 6.764, "c": 30.586}, "sites": [["Cs", "3a", 0, 0, 0], ["Li", "3b", 0, 0, 0.5], ["In", "6c", 0, 0, 0.2505], ["Br", "6c", 0, 0, 0.3329], ["Br", "18f", -0.0012, 0.3569, 0.2271]], "relaxed_in": "r²SCAN+rVV10", "starting_structure": "a calculated one from the Alexandria database"}, "ground_state": {"method": "r²SCAN+rVV10", "program": "dft", "energy_above_hull_meV_per_atom": 62, "magnetic_order": "none"}, "run_times": {"this_property": ["r²SCAN+rVV10 single point with band energies, 2 runs (12 atoms, 25 k-points): 7 s (bands at 3 k-points) and 32 s (bands at 28 k-points) on 4 vCPUs (Intel Xeon).", "r²SCAN+rVV10 single point with band energies, 4 runs (12 atoms, 25 k-points): from 18 s (bands at 90 k-points) to 40 s (bands at 320 k-points) on 16 vCPUs (Intel Xeon), summing to 2.0 min.", "BoltzTraP2, band interpolation and Boltzmann transport (12 atoms, 9 bands, 213 irreducible k-points): 8 s on 4 vCPUs (AMD EPYC).", "Together these used 35 vCPU-minutes."]}}